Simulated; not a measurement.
{"formula": "PrTiGe", "space_group": "P4/nmm", "property": "magnetic ground state among collinear orders", "method": {"name": "r²SCAN", "program": "our DFT code", "known_error": "On metals with no moment on V to Ni or in an f shell in our tests, it told rightly whether a magnet has a net moment or is an antiferromagnet in 4 of 7, gave moments to 7 of 18 that have no magnetic order, and made weak magnets' moments several times too large. Its competing phases and elements may have used one too. Put on one zero, their energies agreed within 0.13 meV per atom in nine of ten, but about one magnetic run in fifty ended in another state."}, "notes": ["The moments are spins alone, and a site's is that within a sphere whose radius is about 0.4 of its atom's shortest bond.", "Pr is calculated as trivalent, with its 4f electrons held in the core, so their moment and levels are left out. Its PAW file is pslibrary's, regenerated with an added f projector that was set by agreement with VASP.", "r²SCAN can give a metal moments that are too large, or that the real one lacks, and can choose the wrong order."], "caution": "Some of these results are doubtful; see the notes after them.", "structure": {"origin_choice": 2, "cell": {"a": 4.127, "c": 8.15}, "sites": [["Pr", "2c", 0.25, 0.25, 0.3485], ["Ti", "2a", 0.75, 0.25, 0], ["Ge", "2c", 0.25, 0.25, 0.7816]], "relaxed_in": "r²SCAN", "starting_structure": "a measured one from the Crystallography Open Database"}, "values": {"magnetic_order_without_4f_moments": "antiferromagnetic", "kind_of_order_is_decided_in_this_method": false, "net_moment_without_4f_moments_μB_per_formula_unit": 0.0, "site_moments_without_4f_moments_μB": {"Pr": [0.2, -0.2, 0.0], "Ti": [0.86, -0.86], "Ge": [0.07, -0.07, 0.0]}, "list_of_orders_from_another_structure_or_filling": [{"order": "parallel spins", "energy_meV_per_magnetic_atom": 0}, {"order": "the ground state's order (spins opposed in 1/4 of the Ti–Ti pairs at 2.92 Å, half at 4.13 Å and none at 8.12 Å)", "energy_meV_per_magnetic_atom": 7.0}, {"order": "parallel spins (0.3 to 1.0 μB on Ti), with some smaller moments reversed", "energy_meV_per_magnetic_atom": 28}, {"order": "spins opposed in half of the Ti–Ti pairs at 2.92 Å, half at 4.13 Å and all at 8.12 Å (0.6 μB on Ti)", "energy_meV_per_magnetic_atom": 62}]}, "measured": ["The measured magnetic order of its Pr atoms is antiferromagnetic, in a sine-modulated pattern, by neutron diffraction, at low temperature (quoted by Gupta and Suresh, arXiv:1408.3238, 2014). The calculation holds the 4f electrons of Pr in the core, and so leaves out their moments.", "A real order can be non-collinear, or repeat over a longer distance than any of the few arrangements that are calculated."], "ground_state": {"method": "r²SCAN", "program": "our DFT code", "energy_above_hull_meV_per_atom": 5}, "notes_on_the_results": {"notes": ["By their coarse meshes of k-points, the list's energies can be several meV off.", "The runs in the list of orders had another structure, spin state or filling of the orbitals than the ground state, so their energies don't measure the coupling of its spins.", "The crystal lies 5 meV per atom above another structure of this formula, one built by analogy in space group I4/mmm.", "The magnetic order is undecided, since the lowest states are too close to rank with confidence. One of them has a net moment of 1.7 μB per formula unit, and the values are for another. Spins are opposed in 1/4 of the Ti–Ti pairs at 2.92 Å and in half at 4.13 Å. The spins form (110) layers 2.9 Å apart, two up and two down.", "This is the lowest state found from 11 collinear starts. The list's distances and energies, per Ti, are from rougher runs with fewer k-points, on the structure to which parallel spins first relaxed. With the full k-points, this state lies 4.3 meV per Ti below parallel spins. The comparison of the orders leaves out another run of the search, which is ferromagnetic, with a net 1.7 μB per formula unit, and lies 2.4 meV per Ti above this state, though it has 90% of this state's k-points. The list leaves out further states, from +67 up.", "Parallel spins gain 5.3 meV per Ti when they are put on this order's own structure, with no atom moved, though the final run after their relaxation ends in another state. The comparison of the orders is with that state, on a finer k-mesh than the other final runs', on whose own mesh it lies 4.1 meV per Ti above this one.", "In its magnetic order, a distortion shifts atoms by up to 0.06 Å, which is averaged out in the structure that is given."]}}